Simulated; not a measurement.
{"formula": "Ba6Bi2AsSe", "space_group": "P2_1/c", "property": "relaxed structure and formation energy", "method": {"name": "r²SCAN+rVV10", "program": "dft"}, "notes": ["A learned potential took the relaxation's first steps, and DFT finished it. No distortion of lower symmetry was looked for, except any that an order of spins or orbitals brings, so the crystal may be unstable against one.", "The values with spin–orbit coupling rest on a further run, with no atom moved and the spins started along c. All the others leave it out.", "The hull is built from a list of measured and predicted phases of these elements, in the same method. Most of those were relaxed by a learned potential and then loosely by DFT, which in a few left the potential's cell as it was.", "Without spin–orbit coupling, which lowers free atoms of Tl, Pb, Bi and Po, the cohesive energy is too high.", "The states at the Fermi level are averaged over about 0.1 eV.", "A label such as Ba1 counts that element's sites, in the structure's order.", "Our list of phases has no other structure of this formula, so none was compared."], "caution": "Some of these results are doubtful; see the notes after them.", "values": {"formation_energy_eV_per_atom": -1.371, "energy_above_hull_meV_per_atom": 79, "cohesive_energy_eV_per_atom": 3.79, "band_gap_eV": 0.0, "states_at_fermi_level_per_eV_per_atom": 0.35, "unenhanced_sommerfeld_coefficient_mJ_per_K2_per_mol_of_atoms": 0.83, "density_g_per_cm3": 5.29, "volume_Å3_per_atom": 43.85, "magnetic_order": "ferromagnetic", "kind_of_order_is_decided_in_this_method": false, "net_moment_μB_per_formula_unit": 0.97, "formation_energy_with_spin_orbit_eV_per_atom": -1.366, "band_gap_with_spin_orbit_eV": 0.0, "states_at_fermi_level_with_spin_orbit_per_eV_per_atom": 0.35, "dimensions_of_bonding": 3, "is_polar": false, "nearest_neighbours_Å": {"Ba–As": 3.16, "Ba–Se": 3.21, "Ba–Bi": 3.55}, "neighbours": {"Ba1": "1 As at 3.16 Å, 1 Se at 3.21 Å and 2 Bi at 3.55 and 3.58 Å [BaAsSeBi₂, with angles of 90 to 137°]", "Ba2": "1 As at 3.24 Å, 1 Se at 3.25 Å and 3 Bi (1 at 3.60, 1 at 3.71 and 1 at 4.21 Å)", "Ba3": "1 As at 3.20 Å, 1 Se at 3.32 Å and 3 Bi (1 at 3.58, 1 at 3.68 and 1 at 4.25 Å)", "Bi": "8 Ba (6 at 3.55 to 3.71 and 2 at 4.21 to 4.25 Å) [1 more Ba at 4.89 Å]", "As": "6 Ba (2 at 3.16, 2 at 3.20 and 2 at 3.24 Å) [AsBa₆ octahedron, angles 87 to 93°]", "Se": "6 Ba (2 at 3.21, 2 at 3.25 and 2 at 3.32 Å) [SeBa₆ octahedron, angles 85 to 95°]"}, "lowest_mixture_of_other_formulas": [{"formula": "Ba5Bi2As", "space_group": "Pnma", "share_of_atoms": 0.8, "formation_energy_eV_per_atom": -1.214, "structure_is_from": "Alexandria"}, {"formula": "BaSe", "space_group": "Fm-3m", "share_of_atoms": 0.2, "formation_energy_eV_per_atom": -2.395, "structure_is_from": "the Materials Project"}], "energy_above_that_mixture_meV_per_atom": 79}, "structure": {"cell": {"a": 8.017, "b": 9.206, "c": 14.301, "beta": 123.8}, "sites": [["Ba", "4e", 0.1156, 0.0493, 0.2483], ["Ba", "4e", 0.2375, 0.693, 0.0643], ["Ba", "4e", 0.3895, 0.1852, 0.0661], ["Bi", "4e", 0.2947, 0.0981, 0.7482], ["As", "2a", 0, 0, 0], ["Se", "2d", 0.5, 0, 0.5]], "relaxed_in": "r²SCAN+rVV10", "before_relaxation": {"source": "a calculated one from the Alexandria database", "space_group": "P2_1/c", "cell": {"a": 8.156, "b": 9.258, "c": 14.544, "beta": 123.99}, "sites": [["Ba", "4e", 0.1146, 0.049, 0.2478], ["Ba", "4e", 0.2413, 0.6938, 0.065], ["Ba", "4e", 0.3877, 0.1862, 0.0674], ["Bi", "4e", 0.2917, 0.0965, 0.7478], ["As", "2a", 0, 0, 0], ["Se", "2d", 0.5, 0, 0.5]]}}, "notes_on_the_results": {"notes": ["The formation energy is relative to bcc Ba, rhombohedral Bi, grey As and trigonal Se.", "The magnetic order is undecided, since a rougher run with opposed spins, which are slight within the atomic spheres, ended near or below parallel spins and wasn't followed up. DFT often gives a metal weak moments that the real one lacks, so this one's may not be real."], "on_the_method": {"known_error": "On compounds with a large volume per atom in our tests, it missed measured formation enthalpies by 0.06 eV per atom and volumes by 1.7% on average. Its competing phases and elements may have used any of our builds. Put on one zero, their energies agreed within 0.13 meV per atom in nine of ten, but about one magnetic run in fifty ended in another state."}}, "run_times": {"relaxation_and_ground_state": ["The learned potential PET-MAD, first guess at the structure, which DFT may not use (20 atoms): 9 s on 4 vCPUs (AMD EPYC).", "r²SCAN+rVV10 single point, 10 runs (20 atoms): from 15 s (60 k-points, light settings) to 2.3 min (60 k-points, spin-polarised, light settings) on 16 vCPUs, summing to 8.0 min.", "r²SCAN+rVV10 relaxation, 5 runs (20 atoms): from 48 s (120 k-points, 4 steps) to 94 s (54 k-points, spin-polarised, 6 steps) on 16 vCPUs (Intel Xeon), summing to 5.5 min.", "r²SCAN+rVV10 single point with band energies, 2 runs (20 atoms, 120 k-points, spin-polarised): 75 s (bands at 20 k-points) and 3.9 min (bands at 113 k-points) on 16 vCPUs (Intel Xeon).", "r²SCAN+rVV10 single point with density of states (20 atoms, 24 k-points, 192-point k-mesh for the density of states, spin-polarised): 96 s on 16 vCPUs (Intel Xeon).", "r²SCAN+rVV10+SOC single point with density of states (20 atoms, 24 k-points, 192-point k-mesh for the density of states): 16 min on 16 vCPUs (AMD EPYC).", "Together these used 9.7 vCPU-hours."]}}